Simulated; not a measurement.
{"formula": "C4H12N2O10P2V2", "space_group": "P2_1/c", "property": "band gap", "method": {"name": "HSE06, without phonons or spin–orbit coupling", "program": "dft", "known_error": "In our tests on seven magnetic oxides of Ti or V, HSE06's gap was 0.9 to 2.2 eV wider than the measured one."}, "notes": ["Excitations within a partly filled d shell can absorb light far below this gap.", "Coordinates of k are in the reciprocal axes of the conventional cell.", "The remaining notes are on the crystal's structure and ground state.", "r²SCAN+U+rVV10 can choose the wrong magnetic order, or give one to a crystal that really has none.", "A U can give moments to a compound with one d electron that really has none, as it does the metal SrVO₃, and VO₂, whose ions really pair."], "caution": "The crystal's structure or ground state is in some doubt; see the notes after the results.", "structure": {"cell": {"a": 8.813, "b": 8.188, "c": 8.449, "beta": 111.23}, "sites": [["N", "4e", 0.1388, 0.0695, 0.4745], ["H", "4e", 0.0329, 0.6662, 0.2495], ["H", "4e", 0.0517, 0.7342, 0.0576], ["H", "4e", 0.129, 0.1101, 0.7144], ["H", "4e", 0.1738, 0.5196, 0.9079], ["H", "4e", 0.2252, 0.162, 0.4928], ["H", "4e", 0.2724, 0.5389, 0.2091], ["V", "4e", 0.3398, 0.0374, 0.1758], ["C", "4e", 0.0289, 0.6288, 0.1248], ["C", "4e", 0.15, 0.0065, 0.6439], ["P", "4e", 0.4424, 0.7334, 0.9795], ["O", "4e", 0.1617, 0.1093, 0.1419], ["O", "4e", 0.3215, 0.6501, 0.821], ["O", "4e", 0.3556, 0.6138, 0.5095], ["O", "4e", 0.3981, 0.2173, 0.0425], ["O", "4e", 0.4833, 0.6151, 0.1306]], "relaxed_in": "r²SCAN+U+rVV10 (U = 1 eV on V)", "starting_structure": "a measured one from the Crystallography Open Database"}, "values": {"band_gap_eV": 3.94, "gap_type": "direct", "valence_top_at": "zone-boundary point k = (0, 0, 0.5)", "conduction_bottom_at": "zone-boundary point k = (0, 0, 0.5)", "least_direct_gap_eV": 3.94, "sizes_of_the_largest_moments_within_atomic_spheres_μB": {"V": 0.7}}, "ground_state": {"method": "r²SCAN+U+rVV10", "program": "dft", "energy_above_hull_meV_per_atom": 95, "band_gap_eV": 2.25, "magnetic_order": "antiferromagnetic", "kind_of_order_is_decided_in_this_method": false}, "notes_on_the_results": {"notes": ["The conduction bands are as low at Γ, to within 0.01 eV.", "The remaining notes are on the crystal's structure and ground state.", "The magnetic order is undecided, since the lowest states are too close to rank with confidence.", "The gap depends on the order: in r²SCAN+U+rVV10 and on the same k-points, another state, with a net moment of 0.5 μB per formula unit, has a gap that is 0.09 eV narrower."]}, "run_times": {"this_property": ["HSE06 single point with band energies (64 atoms, 20 k-points, bands at 6 k-points, spin-polarised): 88 s on 32 vCPUs (AMD EPYC)."]}}